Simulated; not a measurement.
{"material": "amorphous SiO₂/largely crystalline HfO₂ with an oxide layer of 75% Ti and 25% Nb", "family": "dipole layers between amorphous silica and largely crystalline hafnia", "design": {"dopant": "Ti", "codopant": "Nb", "share": 25}, "added_cations_1e14_per_cm2": {"Nb": 1.81, "Ti": 5.44}, "method": "Learned potentials made this structure. NEP89 quenched the two films, and PET-MAD relaxed them, and then, with every mass set to 25 u, melted the middle of the stack at 5000 K, held it at 3200 K for 4.5 ps, cooled it to 1400 K in 9 ps and then to 100 K, and relaxed it. r²SCAN at 500 eV (PAW, Γ point, dipole correction) then relaxed it for up to 12 steps, towards 0.12 eV/Å. Atoms tagged 0 stayed where the potentials put them, and those tagged 2 moved as one body. The undoped stacks' and crystalline oxides' values were calculated beforehand in the DFT code, with the same PAW files. A threshold shift is the vacuum step of a blank, which is the same stack with a layer of HfO₂, less this stack's.", "check_against_measurements": "This method missed its check: for six elements, differences between mean shifts were 0.32 V off, where 0.25 was allowed and predicting no change gives 0.44. That supports a large change's direction, and not its size. The other quantities are unchecked. No measured shift was compared for Nb. Measured with Ti alone, in other stacks: about +0.25 V for 1 nm of its oxide (Maeng et al., Applied Physics Letters 96, 082905, 2010).", "limits": "There is no silicon channel, gate metal or fixed charge, and the layer was put at the interface by hand. The potentials have no explicit long-range electrostatics. PET-MAD's energies favour large dipoles more than r²SCAN's do, so it probably exaggerates differences between layers. The slab's free faces can set its gap. The melt's height is fixed by an assumed volume for each oxide, which the added thickness mostly repeats.", "note": "This is one small glass. Its step scatters from glass to glass by 0.6 to 1.2 V, depending on the layer, so only the mean of many is a prediction. A state's shares are as the DFT code divides it among the atoms, and another division would give other shares.", "zero_of_the_shifts": "The blank only adds HfO₂ to HfO₂, which should shift nothing, yet its vacuum step lies 0.26 ± 0.05 V from that of the stack with no layer, for an unknown cause. So the zero of these shifts is unsure by about that much, and those from the blank were mostly more negative than the measured ones. This layer's mean shift is negative from the blank and positive from the stack with no layer, so the calculation doesn't show which way it moves a threshold.", "threshold_shift_of_all_cells_V": {"mean": -0.107, "standard_error": 0.066, "cells": 125, "mean_from_the_stack_with_no_layer": 0.155}, "r2SCAN": {"vacuum_step_hafnia_less_silica_eV": -1.186, "slab_gap_eV": 3.113, "highest_filled_state_shares": {"O": 0.96, "Si": 0.0, "Hf": 0.04, "Ti": 0.0, "Nb": 0.0}, "lowest_empty_state_shares": {"O": 0.2, "Si": 0.01, "Hf": 0.02, "Ti": 0.76, "Nb": 0.0}, "threshold_shift_V": 0.452, "largest_force_left_eV_per_angstrom": 0.537, "dopants": {"Nb": {"effective_coordination_number": 5.8, "oxygen_bond_angstrom": 1.997, "share_of_its_oxygens_on_Si": 0.15, "share_of_its_oxygens_on_Hf": 0.77}, "Ti": {"effective_coordination_number": 4.13, "oxygen_bond_angstrom": 1.846, "share_of_its_oxygens_on_Si": 0.54, "share_of_its_oxygens_on_Hf": 0.46}}, "Si_O_Si_bridges": 40, "oxygens_on_one_Si": 16, "O_O_bonds": 0}, "structure_from_the_learned_potentials": {"cell_angstrom": [10.5, 10.5, 29.0], "elements": "O O Si O O O O O O O Si O O O Si Si O O Si Si O O Si Si O O Si O Si Si O Si Si Si Si Si O Si Si O Si O Si O O O O O Si O O O O O O Si O O O O O O O Si O O Si O O O O O O Hf Hf Hf O O O Hf O O O O O Hf O O O Hf Hf Hf O O O Hf O O O O O Hf O O O O O O O Hf O O O O Hf O Hf O O Hf Hf O O O Hf O O O O O Hf O Hf Hf Hf Hf O Hf O O O Hf O Hf O O Ti O O O O Ti O O O Ti O O O O Ti Ti O Nb O O Nb O Ti", "tags": "1010001011010010111101101000001110001111111110101111000010000010000101112211222121112211111212222121121221212212111112122111222222211112111222211111111111111111111111111", "positions_angstrom": [[8.422, 8.828, 9.982], [10.096, 2.97, 6.037], [1.065, 9.725, 11.234], [10.276, 7.886, 8.16], [8.275, 9.634, 7.517], [0.673, 5.413, 7.279], [7.508, 2.872, 9.87], [6.567, 9.819, 5.372], [1.166, 6.29, 9.706], [8.348, 10.407, 12.219], [7.968, 6.648, 6.386], [7.229, 4.057, 13.401], [10.433, 0.871, 7.581], [6.603, 4.826, 8.378], [5.888, 4.628, 12.699], [10.237, 1.318, 6.027], [2.112, 2.916, 13.193], [7.879, 5.707, 18.629], [8.323, 0.287, 13.83], [2.273, 5.542, 10.604], [8.426, 7.992, 5.53], [3.587, 2.089, 11.137], [3.653, 2.428, 12.72], [3.906, 7.888, 7.936], [3.495, 6.546, 10.923], [9.047, 0.356, 5.402], [1.273, 0.52, 8.412], [5.052, 3.951, 6.556], [8.095, 9.594, 5.904], [8.754, 8.41, 8.469], [5.933, 4.78, 11.069], [3.719, 8.146, 10.903], [3.154, 2.655, 9.68], [2.573, 0.771, 5.873], [4.541, 2.48, 7.007], [5.128, 10.182, 6.037], [2.452, 8.941, 11.493], [7.501, 0.396, 17.721], [8.725, 8.953, 11.569], [5.005, 8.49, 11.819], [6.984, 4.445, 9.896], [8.88, 0.383, 16.914], [1.353, 4.429, 13.389], [2.809, 4.227, 9.839], [1.593, 5.184, 12.001], [2.347, 10.496, 7.308], [4.186, 1.16, 13.542], [4.578, 6.407, 7.787], [9.053, 3.466, 9.938], [9.961, 2.636, 10.976], [8.496, 4.985, 10.333], [3.907, 0.289, 16.114], [7.896, 7.128, 7.955], [5.435, 1.147, 6.719], [3.135, 2.264, 6.211], [9.962, 4.317, 6.999], [7.767, 7.889, 12.362], [4.354, 2.448, 8.614], [2.32, 7.533, 7.697], [6.473, 6.124, 6.029], [8.878, 5.3, 6.276], [1.109, 0.936, 5.192], [4.068, 8.57, 9.389], [0.96, 6.769, 8.172], [9.624, 3.639, 8.446], [4.681, 8.892, 6.922], [5.628, 5.337, 7.18], [1.861, 1.868, 9.117], [3.78, 10.468, 5.113], [10.335, 8.764, 11.701], [1.005, 0.601, 12.081], [0.958, 10.004, 9.626], [5.746, 5.592, 21.876], [7.001, 2.09, 23.458], [0.705, 5.46, 19.67], [5.556, 2.317, 19.744], [8.469, 5.594, 22.063], [5.746, 2.09, 21.876], [5.709, 0.341, 23.832], [10.436, 1.804, 16.454], [5.707, 7.347, 23.832], [4.143, 2.19, 18.287], [1.016, 3.555, 16.286], [9.808, 7.257, 20.134], [0.454, 3.842, 23.824], [9.585, 7.342, 22.351], [9.936, 2.227, 18.36], [2.138, 8.957, 18.099], [6.207, 7.354, 18.313], [8.584, 3.737, 18.516], [0.769, 1.832, 19.797], [7.003, 9.089, 23.458], [6.989, 3.813, 19.788], [3.221, 2.093, 22.072], [5.749, 9.087, 21.874], [9.583, 3.842, 22.35], [0.455, 0.342, 23.825], [7.988, 8.03, 16.771], [8.471, 9.091, 22.064], [4.593, 3.951, 20.342], [0.553, 10.444, 15.889], [4.333, 7.345, 22.362], [9.893, 8.749, 18.182], [8.15, 7.34, 23.881], [2.895, 3.842, 23.884], [4.471, 7.298, 20.172], [5.707, 3.844, 23.833], [2.044, 0.266, 19.843], [8.148, 3.842, 23.876], [1.746, 9.091, 23.458], [9.755, 3.946, 20.221], [0.453, 7.342, 23.825], [6.892, 0.899, 14.246], [10.135, 5.244, 17.929], [5.783, 8.918, 19.832], [1.735, 1.611, 17.676], [2.656, 3.537, 17.548], [0.497, 5.586, 21.868], [4.637, 5.275, 18.215], [1.747, 5.59, 23.456], [7.002, 5.592, 23.457], [4.592, 9.092, 18.127], [4.848, 0.322, 20.087], [4.579, 3.724, 13.001], [9.584, 0.343, 22.352], [3.218, 9.095, 22.072], [2.894, 0.343, 23.887], [3.219, 5.594, 22.07], [0.494, 2.09, 21.87], [8.15, 0.341, 23.879], [4.335, 0.343, 22.363], [10.014, 0.256, 20.248], [5.987, 8.439, 16.618], [0.728, 9.034, 19.69], [3.311, 0.263, 18.12], [4.335, 3.844, 22.361], [2.094, 5.719, 17.608], [6.022, 5.642, 19.766], [7.221, 7.483, 20.385], [0.496, 9.087, 21.87], [8.467, 2.091, 22.064], [1.748, 2.092, 23.456], [2.893, 7.342, 23.885], [3.286, 7.302, 18.356], [9.371, 5.555, 15.258], [3.856, 4.021, 15.968], [5.176, 0.324, 14.85], [6.676, 5.052, 15.962], [10.372, 3.788, 13.438], [1.786, 3.73, 19.457], [7.175, 1.808, 18.442], [0.062, 2.099, 12.611], [7.426, 9.686, 18.863], [4.372, 7.118, 16.335], [5.622, 6.121, 13.348], [9.828, 9.196, 16.18], [9.502, 1.448, 14.012], [1.841, 7.161, 19.824], [8.683, 3.157, 16.346], [5.658, 8.923, 14.555], [4.926, 5.34, 16.402], [8.075, 4.325, 15.061], [6.336, 10.465, 16.658], [0.539, 5.76, 16.164], [8.792, 9.463, 14.639], [1.655, 5.439, 14.592], [8.319, 7.572, 18.726], [0.412, 7.574, 16.054], [6.091, 7.84, 13.056]]}, "structure_after_r2SCAN": {"cell_angstrom": [10.5, 10.5, 29.0], "elements": "O O Si O O O O O O O Si O O O Si Si O O Si Si O O Si Si O O Si O Si Si O Si Si Si Si Si O Si Si O Si O Si O O O O O Si O O O O O O Si O O O O O O O Si O O Si O O O O O O Hf Hf Hf O O O Hf O O O O O Hf O O O Hf Hf Hf O O O Hf O O O O O Hf O O O O O O O Hf O O O O Hf O Hf O O Hf Hf O O O Hf O O O O O Hf O Hf Hf Hf Hf O Hf O O O Hf O Hf O O Ti O O O O Ti O O O Ti O O O O Ti Ti O Nb O O Nb O Ti", "tags": "1010001011010010111101101000001110001111111110101111000010000010000101112211222121112211111212222121121221212212111112122111222222211112111222211111111111111111111111111", "positions_angstrom": [[8.439, 8.921, 9.953], [10.096, 2.97, 6.037], [1.097, 9.621, 11.187], [10.276, 7.886, 8.16], [8.275, 9.634, 7.517], [0.673, 5.413, 7.279], [7.36, 2.602, 9.455], [6.567, 9.819, 5.372], [1.138, 6.272, 9.707], [8.55, 10.398, 12.284], [7.968, 6.648, 6.386], [7.22, 3.614, 13.248], [10.433, 0.871, 7.581], [6.603, 4.826, 8.378], [5.927, 4.315, 12.576], [10.237, 1.318, 6.027], [2.242, 2.714, 13.319], [7.516, 5.191, 18.457], [8.222, -0.022, 13.947], [2.211, 5.445, 10.586], [8.426, 7.992, 5.53], [3.585, 2.048, 11.129], [3.672, 2.26, 12.744], [3.906, 7.888, 7.936], [3.41, 6.47, 10.962], [9.047, 0.356, 5.402], [1.273, 0.52, 8.412], [5.052, 3.951, 6.556], [8.095, 9.594, 5.904], [8.754, 8.41, 8.469], [5.789, 4.343, 10.951], [3.715, 8.052, 10.903], [3.156, 2.631, 9.683], [2.573, 0.771, 5.873], [4.541, 2.48, 7.007], [5.128, 10.182, 6.037], [2.497, 8.911, 11.514], [7.214, -0.094, 17.633], [8.792, 8.919, 11.522], [5.049, 8.34, 11.766], [6.873, 4.145, 9.792], [8.591, -0.092, 16.822], [1.249, 3.996, 13.217], [2.806, 4.206, 9.748], [1.516, 4.9, 11.917], [2.347, 10.496, 7.308], [4.178, 0.9, 13.448], [4.578, 6.407, 7.787], [8.898, 3.12, 9.769], [9.679, 2.05, 10.67], [8.349, 4.535, 10.434], [3.636, -0.226, 15.95], [7.896, 7.128, 7.955], [5.435, 1.147, 6.719], [3.135, 2.264, 6.211], [9.962, 4.317, 6.999], [7.798, 7.88, 12.244], [4.354, 2.448, 8.614], [2.32, 7.533, 7.697], [6.473, 6.124, 6.029], [8.878, 5.3, 6.276], [1.109, 0.936, 5.192], [4.053, 8.524, 9.403], [0.96, 6.769, 8.172], [9.624, 3.639, 8.446], [4.681, 8.892, 6.922], [5.628, 5.337, 7.18], [1.852, 1.852, 9.13], [3.78, 10.468, 5.113], [10.377, 8.633, 11.614], [0.915, 0.475, 12.079], [1.001, 9.954, 9.598], [5.43, 5.083, 21.767], [6.685, 1.581, 23.348], [0.378, 4.979, 19.573], [5.244, 1.813, 19.642], [8.153, 5.085, 21.953], [5.431, 1.582, 21.766], [5.393, -0.168, 23.723], [10.148, 1.33, 16.335], [5.391, 6.838, 23.722], [3.851, 1.681, 18.156], [0.694, 3.11, 16.216], [9.468, 6.746, 20.027], [0.138, 3.334, 23.715], [9.269, 6.834, 22.241], [9.636, 1.751, 18.253], [1.816, 8.479, 17.994], [5.879, 6.874, 18.196], [8.263, 3.239, 18.443], [0.451, 1.355, 19.69], [6.687, 8.58, 23.348], [6.668, 3.324, 19.71], [2.905, 1.584, 21.962], [5.433, 8.579, 21.765], [9.268, 3.334, 22.24], [0.139, -0.167, 23.715], [7.662, 7.559, 16.652], [8.155, 8.583, 21.954], [4.263, 3.44, 20.22], [0.317, 9.934, 15.89], [4.017, 6.836, 22.253], [9.58, 8.235, 18.093], [7.834, 6.832, 23.771], [2.58, 3.334, 23.775], [4.15, 6.812, 20.056], [5.392, 3.336, 23.723], [1.734, -0.207, 19.713], [7.832, 3.334, 23.767], [1.43, 8.582, 23.348], [9.451, 3.452, 20.125], [0.138, 6.834, 23.715], [6.74, 0.48, 14.198], [9.817, 4.782, 17.839], [5.468, 8.425, 19.725], [1.45, 1.134, 17.537], [2.36, 3.047, 17.467], [0.181, 5.078, 21.759], [4.328, 4.792, 18.109], [1.431, 5.081, 23.347], [6.686, 5.084, 23.348], [4.276, 8.614, 18.013], [4.536, -0.177, 19.988], [4.628, 3.528, 13.077], [9.268, -0.166, 22.242], [2.903, 8.586, 21.962], [2.579, -0.166, 23.777], [2.904, 5.085, 21.961], [0.178, 1.582, 21.76], [7.834, -0.168, 23.77], [4.019, -0.166, 22.254], [9.704, -0.24, 20.131], [5.652, 7.965, 16.508], [0.412, 8.558, 19.588], [2.995, -0.226, 17.987], [4.019, 3.336, 22.251], [1.802, 5.236, 17.492], [5.696, 5.145, 19.656], [6.896, 6.968, 20.262], [0.18, 8.579, 21.76], [8.151, 1.583, 21.954], [1.432, 1.583, 23.347], [2.577, 6.834, 23.776], [2.949, 6.832, 18.252], [9.102, 4.998, 15.121], [3.536, 3.523, 15.881], [4.967, -0.086, 14.776], [6.304, 4.721, 15.757], [10.309, 3.254, 13.039], [1.468, 3.246, 19.348], [6.874, 1.299, 18.379], [-0.461, 1.587, 12.402], [7.119, 9.174, 18.75], [4.02, 6.66, 16.222], [5.846, 5.874, 13.071], [9.591, 8.7, 16.133], [9.337, 1.147, 14.255], [1.517, 6.676, 19.718], [8.253, 2.716, 16.34], [5.459, 8.504, 14.465], [4.569, 4.882, 16.297], [7.739, 3.87, 15.031], [6.041, 10.005, 16.568], [0.25, 5.246, 16.056], [8.634, 9.032, 14.526], [1.311, 4.999, 14.471], [7.987, 7.051, 18.594], [0.097, 7.072, 15.957], [6.146, 7.631, 12.957]]}, "run_times": ["melt and quench of 2 cells with the learned potential PET-MAD, 64 runs (169 atoms): 2,472 to 5,498 s each on 4 vCPUs (AMD EPYC, Intel Xeon).", "r²SCAN relaxation, 127 runs (169 atoms): 113 to 826 s each on 16 vCPUs (AMD EPYC, Intel Xeon).", "HSE06 single point, 4 runs (169 atoms): 507 to 950 s each on 16 vCPUs (AMD EPYC, Intel Xeon)."]}